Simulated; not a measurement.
{"formula": "In(TeO3)Br", "space_group": "P2_1/c", "property": "spin–orbit splittings at the band edges", "method": {"name": "r²SCAN with spin–orbit coupling", "program": "dft", "known_error": "In our tests on 11 semiconductors with no atom heavier than tellurium, r²SCAN's split-off energies were typically 5% under the measured ones (in Carrier and Wei, arXiv:cond-mat/0403409), while its gaps are usually too narrow, and its spin splittings have had only one test against measurement (Sakano et al., arXiv:1205.3005)."}, "notes": ["The bands, and so the gap, were made self-consistent with spin–orbit coupling, with no atom moved.", "The crystal has an inversion, which with time reversal keeps every level twofold, so no band's spins are split.", "Coordinates of k are in the reciprocal axes of the conventional cell.", "The remaining notes are on the crystal's structure and ground state.", "The gap in r²SCAN+rVV10 is typically 20 to 30% too narrow, by our tests."], "structure": {"cell": {"a": 8.557, "b": 6.874, "c": 7.219, "beta": 103.05}, "sites": [["In", "4e", 0.1714, 0.2496, 0.2963], ["Te", "4e", 0.196, 0.7281, 0.5526], ["Br", "4e", 0.414, 0.2081, 0.6127], ["O", "4e", 0.0298, 0.2141, 0.5083], ["O", "4e", 0.1733, 0.5552, 0.7498], ["O", "4e", 0.176, 0.5544, 0.3444]], "relaxed_in": "r²SCAN+rVV10", "starting_structure": "a calculated one from the Materials Project"}, "values": {"r²SCAN_gap_without_the_coupling_eV": 3.47, "r²SCAN_gap_with_the_coupling_eV": 3.38, "valence_top_at": "near k = (0.12, 0, −0.04)", "conduction_bottom_at": "zone-boundary point k = (0.5, 0, 0)", "valence_spin_splitting_meV": 0, "valence_spin_splitting_coefficient_α_eV_Å": 0, "conduction_spin_splitting_meV": 0, "conduction_spin_splitting_coefficient_α_eV_Å": 0}, "ground_state": {"method": "r²SCAN+rVV10", "program": "dft", "energy_above_hull_meV_per_atom": 0, "magnetic_order": "none"}, "notes_on_the_results": {"notes": ["Without the coupling, neither edge is a threefold level that lies clear of the other bands, so no split-off energy is given."]}, "run_times": {"this_property": ["r²SCAN single point (24 atoms, 24 k-points): 19 s on 4 vCPUs (AMD EPYC).", "r²SCAN single point (24 atoms, 90 k-points): 8 s on 16 vCPUs (AMD EPYC).", "r²SCAN single point with band energies (24 atoms, 24 k-points, bands at 73 k-points): 18 s on 16 vCPUs (AMD EPYC).", "r²SCAN single point with band energies (24 atoms, 24 k-points, bands at 10 k-points): 18 s on 4 vCPUs (AMD EPYC).", "r²SCAN+SOC single point with band energies (24 atoms, 24 k-points, with a search for the band edges over many further k-points): 25 s on 16 vCPUs (AMD EPYC).", "Together these used 16 vCPU-minutes."]}}